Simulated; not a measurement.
{"formula": "AgSbS2", "space_group": "C2/c", "property": "Mössbauer parameters", "of": {"nucleus": "121Sb"}, "method": {"name": "r²SCAN", "program": "dft", "known_error": "In our tests its isomer shifts missed 16 measured ones by 0.5 mm/s on average, and its quadrupole couplings missed 83 measured ones of various elements, three of them Sb's, by 10% in the median."}, "notes": ["The parameters are for atoms at rest. Velocities are for the γ ray of 37.13 keV. The coupling is eQVzz, for the ground level's tabulated quadrupole moment Q of −543 mb (Stone, IAEA, INDC(NDS)-0833, 2021).", "The isomer shift is against InSb, from the density at the nucleus by a straight line that is fitted to the measured shifts of 16 sites. In our tests that line put InSb itself at +0.47 mm/s, and not at zero. How well it ranks similar crystals hasn't been tested.", "Spin–orbit coupling is left out, which can move the gradients at and beside Sb. In our tests it moved some heavy elements' by next to nothing, and Bi's in Bi₂Se₃ by over half.", "The remaining notes are on the crystal's structure and ground state.", "r²SCAN puts Cu's and Ag's filled d levels too high, so such a compound's gap is typically 0.6 to 1.1 eV too narrow, and can close."], "caution": "The crystal's structure or ground state is in some doubt; see the notes after the results.", "values": {"sites": {"Sb": {"isomer_shift_mm_per_s": -4.81, "quadrupole_coupling_mm_per_s": 10.44, "Vzz_1e21_V_per_m2": -23.8, "asymmetry": 0.3, "Vzz_axis": "at 47° to its shortest bond (to S)"}}}, "structure": {"cell": {"a": 12.797, "b": 4.626, "c": 13.273, "beta": 98.65}, "sites": [["Ag", "4a", 0, 0, 0], ["Ag", "4e", 0, 0.4914, 0.25], ["Sb", "8f", 0.2452, 0.0246, 0.8723], ["S", "8f", 0.1088, 0.3074, 0.4142], ["S", "8f", 0.1439, 0.1524, 0.699]], "relaxed_in": "r²SCAN", "starting_structure": "a calculated one from the Materials Project"}, "ground_state": {"method": "r²SCAN", "program": "dft", "energy_above_hull_meV_per_atom": 0, "magnetic_order": "none"}, "notes_on_the_results": {"notes": ["By Löwdin's projections, Sb's valence shell holds 1.82 s and 2.45 p electrons, of which the p orbital along the axis of Vzz holds 0.98 electrons, and the two across it 0.74 each on average. These counts move charge from anions to cations, so they compare only between sites with like neighbours, and to about 0.03 electron. In our tests such counts followed large changes of a gradient, but not always those of about 10%. In a few test crystals an s electron was worth about −19 mm/s of shift, and a p electron +1.", "The remaining notes are on the crystal's structure and ground state.", "The crystal's relaxation began in space group Cc with 16 atoms in the primitive cell, and ended within 0.03 Å of the higher symmetry of space group C2/c.", "Learned potentials relaxed some other structures of this formula and put them higher, and DFT didn't calculate them, so one may still be lower."]}, "run_times": {"this_property": ["r²SCAN single point with electric field gradients (16 atoms, 108 k-points): 14 s on 16 vCPUs (AMD EPYC).", "r²SCAN single point (16 atoms, 108 k-points): 19 s on 16 vCPUs (AMD EPYC).", "Together these used 8.8 vCPU-minutes."]}}